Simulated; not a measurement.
{"formula": "ZnSiP2", "space_group": "I-42d", "property": "relaxed structure and ground state", "method": {"name": "HSEsol", "program": "dft", "in_general": "The crystal is relaxed with density functional theory in a plane-wave PAW code, using HSEsol, a hybrid of PBEsol with a quarter of exact exchange at short range, with spin. DFT starts from a learned potential's guess (PET-MAD or PET-OMat) where that lies near the starting structure, and from the starting structure too where the guess goes far. A few collinear magnetic orders are tried wherever a moment survives, and the relaxation keeps the starting symmetry unless such an order lowers it. All this is at 0 K, for perfectly ordered crystals, without zero-point energy, spin–orbit coupling, a Hubbard U or long-range dispersion forces. Here r²SCAN relaxes each crystal first and searches its magnetic orders. HSEsol then relaxes it again on a coarser k-mesh, and its energy is corrected to the usual mesh by the change that r²SCAN shows between the two. In HSE06, where we tested it, that leaves an error of about 2 meV per atom in an insulator, and up to 20 in a metal. Where both functionals give a crystal no moments and a gap of over 0.15 eV, and r²SCAN shows that the coarser mesh displaces its structure, that is corrected in the same way.", "caveats": ["HSEsol keeps HSE06's screening length, which HSE06's authors chose partly by its agreement with 13 solids' measured band gaps, and this crystal may have been among them."]}, "values": {"volume_Å3_per_atom": 18.67, "density_g_per_cm3": 3.46, "formation_energy_eV_per_atom": -0.386, "band_gap_eV": 1.87, "least_direct_gap_eV": 1.87, "magnetic_order": "none"}, "structure": {"cell": {"a": 5.357, "c": 10.408}, "sites": [["Zn", "4a", 0, 0, 0], ["Si", "4b", 0, 0, 0.5], ["P", "8d", 0.2678, 0.25, 0.125]], "relaxed_in": "HSEsol", "starting_structure": "a calculated one from the Open Quantum Materials Database", "before_relaxation": {"space_group": "I-42d", "cell": {"a": 5.412, "c": 10.493}, "sites": [["Zn", "4a", 0, 0, 0], ["Si", "4b", 0, 0, 0.5], ["P", "8d", 0.2675, 0.25, 0.125]]}}, "notes_on_the_results": {"notes": ["Relaxed ZnSiP₂: space group I-42d, 8 atoms in the primitive cell, 18.67 Å³ per atom, 3.46 g/cm³", "Neighbours: Zn has 4 P at 2.35 Å [ZnP₄ tetrahedron]. Si has 4 P at 2.24 Å [SiP₄ tetrahedron]. P has 2 Si at 2.24 Å and 2 Zn at 2.35 Å. The shortest Zn–Zn distance is 3.73 Å, Zn–Si 3.73 Å and Si–Si 3.73 Å.", "Formation energy: −0.386 eV per atom, from hcp Zn (space group P6_3/mmc), Si (space group Fd-3m) and black P (space group Cmce; measured enthalpies start from red P or else from white P, which lies higher).", "Magnetism: no moments.", "r²SCAN had relaxed the crystal to 18.91 Å³ per atom.", "Band gap (HSEsol): 1.87 eV, direct, at Γ. On this structure r²SCAN's gap is 1.53 eV, and direct."]}, "run_times": {"this_calculation": ["r²SCAN single point, 4 runs (8 atoms): from 2 s (32 k-points) to 19 s (75 k-points, spin-polarised) on 4 vCPUs, summing to 33 s.", "r²SCAN relaxation (8 atoms, 75 k-points, 4 steps): 10 s on 4 vCPUs (AMD EPYC).", "HSEsol relaxation (8 atoms, 32 k-points, 4 steps): 27 s on 16 vCPUs (AMD EPYC).", "r²SCAN single point with band energies, 2 runs (8 atoms, 75 k-points): 4 s (bands at 11 k-points) and 17 s (bands at 61 k-points) on 4 vCPUs.", "HSEsol single point with band energies (8 atoms, 75 k-points, bands at 2 k-points): 18 s on 16 vCPUs (AMD EPYC).", "Together these used 16 vCPU-minutes."]}}